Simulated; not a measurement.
{"formula": "TiRuRh2", "space_group": "P4/mmm", "property": "orbital make-up of the electronic states", "method": {"name": "r²SCAN, with Löwdin's projections of the states", "program": "our DFT code", "known_error": "In our tests on 61 crystals, our DFT code and VASP agreed within 0.05 eV on a centre and 1 point on a share nine times in ten, but another choice of orbitals often changes a share by 10 to 60% of itself, and typically moves a centre by 0.1 eV, or by 0.3 for an early metal's d and 0.7 for a metal's p."}, "notes": ["Our DFT code projects the states on free atoms' orbitals, made orthogonal by Löwdin's method, and our own script averages over energy, so counts and shares are approximate.", "A shell's centre is the mean energy of the middle 80% of its filled states, over all its element's atoms, and its marks are the means around their 10% and 90% points. Its count includes its share of the bonds, so a formally empty shell has one too.", "Energies are from the Fermi level, and states are counted down to −12 eV, or −17 for Ti 3d. A shell may have gaps between its marks, so its centre is a mean and needn't be a level. Weight in a distant band can pull a mark far out, and the centre too.", "Densities of states are of both spins, and are converged to about 5%, except beside narrow peaks and in dips. Those at the Fermi level are averaged over about 0.1 eV, so beside a steep edge they take in its tail.", "The rest of the states lies in shells that aren't named, such as most elements' outer s, or in no orbital, as between the atoms. Most metals' empty p shells aren't projected on, so their neighbours' counts and shares take in part of that weight."], "structure": {"cell": {"a": 3.826, "c": 3.813}, "sites": [["Ti", "1a", 0, 0, 0], ["Ru", "1c", 0.5, 0.5, 0], ["Rh", "2e", 0, 0.5, 0.5]], "relaxed_in": "r²SCAN", "starting_structure": "a calculated one from the Alexandria database"}, "values": {"filled_shells": {"Ti 3d": {"electrons_per_atom": 2.8, "centre_eV": -2.32, "lower_mark_eV": -4.8, "upper_mark_eV": -0.4}, "Ru 4d": {"electrons_per_atom": 7.3, "centre_eV": -2.53, "lower_mark_eV": -4.8, "upper_mark_eV": -0.5}, "Rh 4d": {"electrons_per_atom": 8.2, "centre_eV": -2.96, "lower_mark_eV": -4.9, "upper_mark_eV": -0.8}}, "states_at_the_fermi_level_per_eV_per_atom": 1.1, "mean_states_per_eV_per_atom_in_ranges_from_the_fermi_level": {"−1.5 to 0 eV": 1.24, "−0.3 to 0 eV": 1.02, "0 to 0.3 eV": 0.95, "0 to 1.5 eV": 0.63}, "shares_at_the_fermi_level_percent": {"Rh 4d": 31, "Ru 4d": 30, "Ti 3d": 23, "the rest": 16}, "states_at_the_fermi_level_per_eV_per_atom_of_its_element": {"Ti 3d": 1.0, "Ru 4d": 1.31, "Rh 4d": 0.69}}, "ground_state": {"method": "r²SCAN", "program": "our DFT code", "energy_above_hull_meV_per_atom": 80, "magnetic_order": "none"}, "notes_on_the_results": {"notes": ["Within 1.5 eV of the Fermi level the density of states, per eV and atom and averaged over about 0.1 eV, is highest (1.50) at −1.00 eV. Within 1.5 eV of the Fermi level it is lowest (0.30) at +1.45 eV."]}, "run_times": {"this_property": ["Our DFT code, r²SCAN single point with density of states (4 atoms, 9×9×9 k-mesh, 17×17×17 k-mesh for the density of states): 16 s on 4 vCPUs (AMD EPYC)."]}}